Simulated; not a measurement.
{"step": "Ti(NH)Br2* → TiBr2* + NH*", "face": "TiN(100)", "about": "Part of a network of reactions for the thermal atomic layer deposition of TiN on itself. The slab was cut from the crystal at rev-vdW-DF2's lattice (a = 4.230 Å), and is 6.4 Å thick, with its lowest 50% of atoms held and N and Ti outermost. In rev-vdW-DF2 it had the lowest surface energy of 6 endings with the film's own formula, of 6 low-index faces that aren't polar, each in its smallest cell. In rev-vdW-DF2's tests of this slab with Cl, CO and an adatom, a finer k-mesh than the energies' moved an energy of adsorption by up to 0.03 eV (1.4%), a wider cell (where the site was the same) by 0.010 eV (0.5%), and more held layers by 0.12 eV (6.2%), where the percentages are of those energies' mean size. Its low work function can bring the program's warning of density in the vacuum, but 7.5 Å more vacuum moved the energies of NH₃, NH₂ and Br by under 0.001 eV (0.1% of their binding). Vibrations are taken on a rigid slab, so by the reduced mass the stretch of a bond to one of its N, other than H's, can be a quarter or more too low.", "method": "Plane-wave PAW DFT in our DFT code. rev-vdW-DF2 made the structures and vibrations, from starts that learned potentials proposed, and r²SCAN+rVV10, optB88-vdW and RPBE are single points on those structures. optB88-vdW is close kin to rev-vdW-DF2, so their agreement shows little, and RPBE has no dispersion, so it binds large fragments too weakly. A star marks what is adsorbed. Each fragment is alone in its cell on a clean face, where a film that grows is crowded and rough. Energies are electronic, with no zero-point energy unless they say so. The slab is Ti48N48, with its lowest 48 atoms held, in a cell of 1.07 nm² by 22.5 Å, with a dipole correction. Its k-mesh is 2×2 shifted for structures and 3×3 for energies, which are extrapolated from a Gaussian smearing of 0.2 eV. Each energy had a search for lower electronic states. rev-vdW-DF2's also tested for a magnet, and the other methods have spin only where it found one. Wavenumbers are with the slab held still, so by the reduced mass the stretch of a bond to one of its atoms is too low, by up to about half where that atom is much the lighter. Reactants and products are each at their lowest found, and apart, from runs that aren't among those timed here. Atoms count as bonded within 1.22 times the sum of their covalent radii plus 0.1 Å, and hollows of different stacking aren't told apart.", "search": "The learned potential PET-MAD began 18 scans and 40 guesses with the bonds half made, and refined the lowest, which it also tried at 24 other places. Another learned potential climbed from 32 copies of the lowest tops. DFT tried 2 of the lowest paths, and a lower one may exist. Moves between sites and conformers are taken to be faster than the step. One calculator jumped between all these structures, which is the likely cause of any warning on its trajectory's energy.", "known_errors": ["Against 15 barriers of small molecules on Ru, Rh, Ir and NiAl, derived from measurements (three are those of functionals that match molecular beams, one of them RPBE), the mean absolute error was 0.41 eV (46% of the mean size) in rev-vdW-DF2, 0.50 (55%) in r²SCAN+rVV10, 0.35 (39%) in optB88-vdW and 0.16 (18%) in RPBE. On average rev-vdW-DF2 put the 7 from the gas 0.56 eV (77%) too low, the 5 splittings on the surface 0.29 eV (31%) too low and the 3 recombinations 0.28 eV (22%) too high. In rev-vdW-DF2, 29 differences between them of over 0.2 eV (0.87 on average) were 58% off, and 86% had the right sign. So rev-vdW-DF2 missed our pass mark (0.2 eV and 25%, with differences under 50% off and 85% right in sign). RPBE met it. Trends between faces are barely tested. No measured case had a halogen, a precursor or a large ligand, or was on Mo or a silicide.", "In all 26 whole reactions that were checked against tabulated enthalpies (of metal halides, carbonyls and RuO₄), all four methods put the way from the gaseous precursor to the film too far uphill, by a mean 1.6 to 1.9 eV a molecule (47% to 57% of the mean size). Their spread doesn't show this error, and how it's shared among the steps is unknown.", "A random 162 steps were searched again on PET-MAD alone, about three times as hard and from another seed. In rev-vdW-DF2 its top was over 0.1 eV lower (about 14% of a typical barrier) in 24, and that much higher in 11. Only 10 of the lower ones were converged saddles that lead to the products, and those were at most 0.5 eV lower.", "As a test of the program alone, VASP made r²SCAN+rVV10 single points on the same structures for 1099 steps of smaller fragments without spin. Its barriers differed from our DFT code's by a mean 0.004 eV (0.6% of their mean size), and by at most 0.03."], "outcome": "The top is a saddle that was converged on DFT's forces, with a negative curvature along its mode. DFT relaxations from its two sides gave the structures before and after it. Those could stop at 0.05 eV/Å, so either may be a shelf and no true minimum.", "top_above_the_reactants_eV": {"rev-vdW-DF2": 2.67, "r²SCAN+rVV10": 2.64, "optB88-vdW": 2.62, "RPBE": 2.71, "range": "0.09 eV, 3% of their mean size (0.05 eV without RPBE)"}, "reaction_energy_eV": {"rev-vdW-DF2": 2.0, "r²SCAN+rVV10": 1.96, "optB88-vdW": 1.91, "RPBE": 1.82, "range": "0.18 eV, 9% of their mean size (0.09 eV without RPBE)", "signs": "agree"}, "rates": {"about": "By transition-state theory, at kT/h over the highest in free energy of the top and the two sides, with no tunnelling, diffusion or count of equivalent paths. Where two fragments meet, a constant is per site, and is to be multiplied by both coverages. The adsorbate's atoms vibrate harmonically on a rigid slab, with imaginary modes and those under 50 cm⁻¹ raised to that, which understates the entropy of what is loosely bound.", "°C": [200, 300, 400], "forward": {"rev-vdW-DF2_zero_point_change_to_the_top_eV": -0.01, "rev-vdW-DF2_prefactor_over_the_top_at_300_°C_per_s": "3.0e+12", "log10_rate_constant_per_s": {"rev-vdW-DF2": [-15.9, -10.9, -7.4], "r²SCAN+rVV10": [-15.5, -10.6, -7.1], "optB88-vdW": [-15.3, -10.5, -7.1], "RPBE": [-16.3, -11.3, -7.7], "range": [1.0, 0.8, 0.6], "range_without_RPBE": [0.6, 0.4, 0.3]}}, "backward": {"rev-vdW-DF2_zero_point_change_to_the_top_eV": -0.01, "rev-vdW-DF2_prefactor_over_the_top_at_300_°C_per_s": "1.4e+12", "log10_rate_constant_per_s": {"rev-vdW-DF2": [5.1, 6.3, 7.1], "r²SCAN+rVV10": [5.0, 6.2, 7.1], "optB88-vdW": [4.6, 5.9, 6.8], "RPBE": [2.7, 4.3, 5.5], "range": [2.4, 2.0, 1.6], "range_without_RPBE": [0.5, 0.4, 0.3]}}}, "in_rev-vdW-DF2": {"apart": {"Ti(NH)Br2*": "Ti to 1 N and 4 Ti; Br to 1 Ti (×2); N to 1 Ti", "TiBr2*": "Ti to 1 N and 4 Ti; Br to 1 Ti (×2)", "NH*": "N to 1 Ti"}, "along_the_path": {"before": {"eV_against_the_top_on_the_structures_mesh": -2.7, "parting_Ti1–N4_Å": 1.79, "bonded": "Ti to 1 N and 4 Ti; Br to 1 Ti (×2); N to 1 Ti"}, "top": {"eV_against_the_top_on_the_structures_mesh": 0.0, "parting_Ti1–N4_Å": 3.43, "bonded": "Ti to 1 N and 4 Ti; Br to 1 Ti (×2); N to 2 Ti"}, "after": {"eV_against_the_top_on_the_structures_mesh": 0.0, "parting_Ti1–N4_Å": 3.55, "bonded": "Ti to 1 N and 4 Ti; Br to 1 Ti (×2); N to 2 Ti"}}, "at_the_top": {"bonds_to_the_slab_Å": {"Ti1–N(s)": [1.91], "Ti1–Ti(s)": [2.94, 2.97, 2.97, 3.0], "Br2–Ti(s)": [2.79], "Br3–Ti(s)": [2.8], "N4–Ti(s)": [2.0, 2.08]}, "own_bonds_Å": {"Ti1–Br2": 2.45, "Ti1–Br3": 2.45, "N4–H5": 1.03}, "bader_charge_e": -0.9, "bader_charges_e": {"Ti1": 1.26, "Br2": -0.62, "Br3": -0.64, "N4": -1.19, "H5": 0.29}, "work_function_eV": {"clean": 3.17, "with_it": 4.03}, "d_band_centre_of_the_bonded_atoms_when_clean_eV": 0.79, "moment_of_the_cell_μB": 0.51, "largest_move_of_a_slab_atom_Å": 0.31, "wavenumbers_cm-1": "36 50 52 69 89 97 157 194 293 315 339 493 629 714 3259", "structure_Å": "Ti1 0.00 0.00 1.96; Br2 0.35 -2.30 2.71; Br3 -0.45 2.27 2.75; N4 3.39 -0.39 1.62; H5 3.87 0.33 2.20; Ti(s) -2.13 -0.38 -0.08; Ti(s) -0.39 2.20 -0.05; Ti(s) 2.24 0.43 0.11; Ti(s) 0.43 -2.12 -0.08; N(s) 0.05 0.04 0.06; Ti(s) 4.50 -1.15 0.15"}}, "doubts": ["Some of these results are doubtful; see the notes after them."], "notes_on_the_results": {"doubts": ["On a rigid slab the saddle has no imaginary mode, so its lowest one is left out of the rates."]}, "run_times": ["a search for a fragment's poses with the learned potential PET-MAD (101 atoms): 637 s on 16 vCPUs (Intel Xeon).", "a search for a step's saddles with the learned potential PET-MAD (101 atoms): 581 s on 16 vCPUs (AMD EPYC).", "rev-vdW-DF2 search for a saddle and its ends in our DFT code, with the learned potential PET-MAD choosing the steps (101 atoms): 2,021 s on 16 vCPUs (Intel Xeon).", "rev-vdW-DF2 relaxation of a slab in our DFT code (96 atoms): 72 s on 16 vCPUs (Intel Xeon).", "rev-vdW-DF2 single point on a slab in our DFT code, with a search for lower electronic states, 2 runs (96 atoms): 50 to 317 s each on 16 vCPUs (AMD EPYC, Intel Xeon).", "r²SCAN+rVV10 single point on a slab in our DFT code, with a search for lower electronic states (96 atoms): 131 s on 16 vCPUs (AMD EPYC).", "optB88-vdW single point on a slab in our DFT code, with a search for lower electronic states (96 atoms): 105 s on 16 vCPUs (Intel Xeon).", "RPBE single point on a slab in our DFT code, with a search for lower electronic states (96 atoms): 47 s on 16 vCPUs (Intel Xeon).", "searches for saddles and their ends with a learned potential, and not DFT (101 atoms): 23 s on one shared H100.", "rev-vdW-DF2 single point on a slab in our DFT code, with a search for lower electronic states (101 atoms): 230 s on 32 vCPUs (AMD EPYC).", "r²SCAN+rVV10 single point on a slab in our DFT code, with a search for lower electronic states (101 atoms): 299 s on 32 vCPUs (AMD EPYC).", "optB88-vdW single point on a slab in our DFT code, with a search for lower electronic states (101 atoms): 279 s on 32 vCPUs (AMD EPYC).", "RPBE single point on a slab in our DFT code, with a search for lower electronic states (101 atoms): 175 s on 32 vCPUs (AMD EPYC).", "rev-vdW-DF2 force constants of an adsorbate by finite differences in our DFT code (101 atoms): 3,546 s on 16 vCPUs (Intel Xeon)."]}